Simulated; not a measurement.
{"formula": "Ag2RuF6", "space_group": "P4_2/mnm", "property": "Bader charges", "method": {"name": "r²SCAN, with Bader's analysis of the density", "program": "our DFT code", "known_error": "In our tests on over 100 crystals, our DFT code's and VASP's mean charges of an element differed by 0.01 e in the median, and by about 0.3 e at most, in perchlorates, where our DFT code's match a calculation with all the electrons."}, "notes": ["A Bader charge is not an oxidation state: in a salt it's usually smaller, and in an alloy it also counts how the atoms share the space.", "Our own script averages the atoms' charges, and gives any maximum of the density on a bond between two like atoms of a non-metal or metalloid to those atoms.", "The remaining notes are on the crystal's structure and ground state.", "r²SCAN can choose the wrong magnetic order, or give one to a crystal that really has none."], "caution": "The crystal's structure or ground state is in some doubt; see the notes after the results.", "structure": {"cell": {"a": 5.153, "c": 10.57}, "sites": [["Ag", "4e", 0, 0, 0.3356], ["Ru", "2a", 0, 0, 0], ["F", "4f", 0.2596, 0.2596, 0], ["F", "8j", 0.3202, 0.3202, 0.3627]], "relaxed_in": "r²SCAN", "starting_structure": "a calculated one from the Open Quantum Materials Database"}, "values": {"mean_charges_e": {"Ag": 0.85, "Ru": 2.18, "F": -0.65}, "mean_basin_volumes_Å3": {"Ag": 20.4, "Ru": 10.8, "F": 14.7}}, "ground_state": {"method": "r²SCAN", "program": "our DFT code", "energy_above_hull_meV_per_atom": 0, "magnetic_order": "ferromagnetic", "kind_of_order_is_decided_in_this_method": false}, "notes_on_the_results": {"notes": ["The remaining notes are on the crystal's structure and ground state.", "The magnetic order is undecided, since the lowest states are too close to rank with confidence.", "The gap depends on the order: in r²SCAN and on the same k-points, another state, with opposed spins and no net moment, has a gap that is 0.09 eV wider.", "Without a U, the gap in r²SCAN of a compound with moments on an open d shell can be several times too narrow.", "The ground state leaves out spin–orbit coupling, which is strong on Ru, and can change or remove the moments, and with them the order and any gap."]}, "run_times": {"this_property": ["Our DFT code, r²SCAN single point with Bader charges (18 atoms, 128 k-points, spin-polarised): 54 s on 4 vCPUs (AMD EPYC)."]}}